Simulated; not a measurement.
{"material": "amorphous H₅₀Si₅₀ at 2.073 g/cm³", "nominal_atomic_percent": {"H": 50.0, "Si": 50.0}, "how_its_cells_were_made": "Learned potentials (NEPs) cooled 6 melts of about 152 atoms (starting temperature 1700 to 1900 K) at 3.9 to 250 K/ps, at the stated density. Of several coolings of each, the amorphous one of lowest energy was annealed by the learned potential PET-MAD. The amorphous ones were 6 from NEP89. VASP, in r²SCAN+rVV10 without spin, then relaxed each glass's atoms at 0 K. Springs hindered gas molecules from forming while it was hot. The density is an input. So fast a quench leaves far more dangling bonds than a real film has, and the composition may really crystallise or unmix.", "remarks": ["Some of these results are doubtful; see the notes after them."], "cell": "Number 3 of 6. One cell's values scatter about the glass's.", "atoms_in_the_cell": {"H": 76, "Si": 76}, "structure": {"method": "A learned potential's quench, last relaxed in r²SCAN+rVV10 by our DFT code.", "cubic_cell_side_angstrom": 12.099, "positions_angstrom": {"H": [[10.72, 4.28, 9.33], [5.65, 8.35, 8.51], [0.22, 3.16, 2.82], [7.81, 11.43, 2.96], [11.41, 0.25, 10.16], [6.23, 6.56, 5.76], [3.44, 9.16, 2.62], [6.59, 5.15, 1.42], [2.27, 3.09, 11.15], [5.9, 6.76, 2.25], [9.97, 0.03, 3.57], [4.52, 8.34, 6.7], [2.15, 3.14, 1.42], [8.33, 1.47, 2.65], [0.89, 11.51, 1.11], [7.86, 11.82, 8.1], [3.59, 5.02, 0.42], [4.71, 9.23, 4.72], [3.05, 11.41, 8.07], [7.73, 7.25, 9.03], [9.0, 0.26, 1.3], [11.53, 10.13, 9.5], [11.41, 7.44, 0.25], [4.83, 10.35, 8.29], [3.08, 0.36, 6.46], [11.93, 9.75, 12.04], [11.73, 8.57, 2.08], [11.53, 10.68, 3.31], [1.95, 0.91, 11.71], [6.75, 10.1, 9.24], [1.6, 5.39, 11.98], [6.47, 0.46, 9.72], [11.06, 11.37, 0.88], [4.88, 1.48, 5.91], [7.92, 4.25, 2.9], [3.43, 10.77, 1.33], [11.6, 0.96, 4.21], [6.16, 0.46, 3.82], [2.22, 4.11, 3.3], [8.77, 7.12, 11.05], [0.71, 9.28, 7.66], [3.52, 3.73, 7.19], [10.82, 1.24, 2.32], [5.43, 2.29, 10.58], [0.69, 11.09, 11.26], [5.7, 3.53, 5.13], [10.13, 9.0, 11.34], [12.04, 8.18, 10.15], [10.58, 8.69, 7.9], [9.44, 8.44, 9.15], [4.02, 9.21, 9.42], [0.95, 11.76, 3.48], [5.94, 0.1, 7.27], [2.66, 0.94, 4.29], [6.03, 4.93, 3.14], [9.59, 5.33, 10.85], [9.53, 4.79, 6.58], [5.56, 4.25, 11.62], [4.87, 5.78, 6.78], [11.4, 6.73, 4.37], [10.52, 6.66, 9.77], [5.99, 2.52, 3.06], [2.28, 6.06, 1.72], [7.14, 4.72, 5.17], [8.88, 5.47, 8.75], [1.3, 9.92, 2.04], [0.93, 10.37, 5.7], [6.94, 0.38, 1.58], [7.8, 8.69, 7.73], [4.11, 0.64, 11.13], [4.47, 0.76, 8.96], [7.67, 6.25, 6.86], [7.17, 2.7, 0.98], [3.68, 2.04, 2.91], [1.77, 9.82, 9.59], [7.58, 9.5, 2.39]], "Si": [[1.85, 12.03, 8.68], [1.15, 2.14, 8.31], [11.18, 2.87, 6.56], [10.85, 5.47, 1.62], [0.3, 6.1, 7.61], [5.79, 7.34, 11.45], [6.07, 2.36, 5.97], [5.2, 3.76, 2.84], [8.98, 0.54, 7.58], [9.67, 2.12, 2.67], [4.66, 2.19, 9.31], [12.06, 5.55, 3.73], [1.99, 11.72, 10.96], [3.34, 5.34, 9.37], [1.38, 0.25, 2.21], [3.62, 6.57, 4.33], [10.33, 8.21, 4.89], [4.19, 10.57, 5.17], [10.92, 9.37, 3.06], [6.72, 1.37, 0.5], [5.14, 11.6, 3.36], [7.31, 6.02, 0.48], [6.8, 7.71, 5.02], [11.46, 5.53, 9.67], [7.46, 10.2, 10.55], [3.42, 4.26, 4.16], [2.16, 1.19, 5.66], [9.07, 9.35, 1.64], [9.91, 2.43, 8.51], [10.71, 11.38, 6.75], [2.68, 8.65, 9.7], [3.61, 0.72, 2.2], [3.2, 7.81, 6.25], [3.47, 10.22, 12.04], [0.16, 5.04, 11.82], [8.31, 4.7, 4.27], [2.54, 3.41, 6.11], [5.29, 5.4, 8.16], [9.65, 2.97, 4.82], [6.27, 7.2, 9.2], [8.98, 8.49, 10.55], [5.51, 10.8, 7.06], [2.62, 3.19, 9.71], [9.02, 5.94, 7.36], [11.68, 2.82, 11.92], [11.96, 0.91, 5.64], [10.71, 7.51, 7.03], [9.02, 7.03, 1.67], [9.75, 3.53, 0.88], [8.12, 1.38, 5.57], [2.41, 8.15, 11.99], [7.63, 0.98, 10.52], [6.22, 3.32, 8.07], [9.63, 11.32, 0.46], [8.65, 11.77, 4.11], [5.72, 9.62, 11.97], [7.3, 9.41, 6.55], [0.51, 4.52, 5.89], [11.6, 1.72, 9.9], [1.99, 9.0, 2.95], [8.69, 6.93, 3.97], [9.22, 10.11, 5.55], [7.98, 3.07, 9.55], [3.7, 6.34, 11.45], [4.62, 3.73, 0.56], [2.1, 9.62, 5.2], [0.12, 10.51, 8.25], [5.92, 9.72, 2.17], [8.46, 4.49, 11.32], [4.43, 1.47, 0.21], [9.32, 11.55, 10.31], [0.14, 8.38, 11.6], [0.87, 2.43, 1.69], [1.79, 6.72, 2.95], [5.36, 7.73, 3.25], [2.28, 7.0, 8.16]]}}, "density": {"method": "It's an input.", "g_per_cm3": 2.07}, "pressure": {"method": "The static pressure at that density, in r²SCAN+rVV10 by our DFT code.", "known_error": "It was within 1.5 GPa of VASP's in 19 films. It depends on the quench, and isn't a prediction of a deposited film's stress.", "gpa": 8.4}, "thermal_conductivity": {"method": "Calculated by the harmonic theory of Allen and Feldman, in r²SCAN+rVV10 without spin, by our plane-wave PAW DFT code. That relaxed the cell's atoms again at its volume, to 0.003 eV/Å, and found its force constants by perturbation theory, at 500 eV and the k-point (¼, ¼, ¼). They were interpolated to 4×4×4 wavevectors, with the long-ranged forces of the Born charges. A mode's diffusivity sums its couplings to the others by the heat flux, and we gave that sum's delta function a Gaussian's standard deviation of 1.1 meV, which is four spacings of the lower half of the modes. The modes have Bose–Einstein statistics, and the structure is frozen at every temperature. Anharmonicity, the long free paths of sound waves, any electrons' heat and a film's interfaces are left out.", "known_error": "It failed its check, and can read far too low. For 17 films of silicon nitride, silicon and carbon at room temperature, it gave a median 0.7 of the measured value, and 0.4 to 1.0 for eight in ten. It told them apart no better than one constant does. Hydrogenated silicon came out at a third of the measured value, and a bulk diamond-like carbon at under a tenth. Three carbon films read 0.8 to 1.5 at room temperature, and 0.4 to 0.9 at 100 K.", "at_300_k_w_per_m_k": 0.583, "along_x_y_and_z_at_300_k_w_per_m_k": [0.566, 0.564, 0.621], "by_temperature_w_per_m_k": {"100 K": 0.351, "150 K": 0.442, "200 K": 0.504, "250 K": 0.55, "300 K": 0.583, "400 K": 0.626, "500 K": 0.651, "600 K": 0.667}}, "dielectric_response": {"method": "Perturbation theory in r²SCAN+rVV10 by our DFT code, on a shifted 2×2×2 mesh, with the ions' part from the harmonic modes at Γ. One soft mode can dominate that part in a cell.", "known_error": "These weren't checked against measurements, and defect levels in a quenched cell's gap can inflate them. In 16 cells the electronic constant was a median 7% above that of a method in VASP, and the static one 11%.", "electronic_dielectric_constant": 10.7, "static_dielectric_constant": 13.6, "mean_born_charges_e": {"H": -0.62, "Si": 0.62}}, "notes_on_the_results": {"remarks": ["The cells together hold free molecules, which a real film might lose: 1 H6Si2."]}, "run_times": ["r²SCAN+rVV10 relaxation, perturbation theory with a field and Allen–Feldman sums in our DFT code (152 atoms): 1,768 s on 16 vCPUs (AMD EPYC)."]}